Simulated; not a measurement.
{"series": "Capture at the levels of N_Si in β-Si₃N₄", "what_changes": "the charge", "about": "These values are gathered from the members' own records, and the series may have further members that aren't given here. A pair of members is compared in the methods that have both. The methods disagree on it if two put it in opposite orders, each by more than any stated margin, and it's otherwise too close to tell if one is within that margin. Signs are counted likewise. A percentage is null where the mean size is within the margin. Agreement between methods doesn't show that they're right.", "quantities": [{"quantity": "the level above the valence band, in eV", "methods_and_checks": ["DFT, in supercells of 120 to 224 sites, with the screened hybrid HSE06, r²SCAN with 1/ε∞ of exact exchange (DD-r²SCAN), the middle-range hybrid HISS and plain r²SCAN. Each has its own band edges and its own curves, along the line between the two charges' minima. A small v is a vacancy. HSE06's levels passed their lab check, missing 55 measured ones, mostly in Si, Ge and GaN, by 0.13 eV on average (10% of the gap), while HISS's and r²SCAN's failed it. HSE06's differences within a host missed by 0.14 eV, nearly their own mean size, its only three in oxides were about 0.4 eV too shallow, and no gate oxide or silicon nitride was checked."], "members": [{"member": "(+2/+1)", "note": "Its own record has further notes. It's outside the gap in r²SCAN.", "HSE06": 0.39, "DD-r²SCAN": 1.05, "HISS": 0.84, "r²SCAN": -0.01}, {"member": "(+1/0)", "note": "Its own record has further notes.", "HSE06": 1.15, "HISS": 1.55, "r²SCAN": 0.43}, {"member": "(-1/-2)", "DD-r²SCAN": 3.37, "HISS": 3.37, "r²SCAN": 2.4}, {"member": "(-2/-3)", "note": "Its own record has further notes.", "HSE06": 3.88, "DD-r²SCAN": 4.52, "HISS": 4.5, "r²SCAN": 3.23}, {"member": "(-4/-5)", "note": "-4 is never the stable charge. Its own record has further notes. The search for starts, in HSE06 or r²SCAN, met a state well under its own lowest N_Si(-4), at this charge or another, in which the host had rearranged further or another defect had formed. That state wasn't taken as a start.", "HSE06": 4.71, "DD-r²SCAN": 5.37, "HISS": 5.3, "r²SCAN": 4.19}]}, {"quantity": "the mean of the two charges' relaxation energies, in eV", "methods_and_checks": ["DFT, in supercells of 120 to 224 sites, with the screened hybrid HSE06, r²SCAN with 1/ε∞ of exact exchange (DD-r²SCAN), the middle-range hybrid HISS and plain r²SCAN. Each has its own band edges and its own curves, along the line between the two charges' minima. A small v is a vacancy. These missed their lab check: 20 in HSE06, mostly in GaN, were too large by 0.17 eV on average (53% of their mean), as an offset and not a factor, though changes within a host were good to 28%."], "members": [{"member": "(+2/+1)", "note": "Its own record has further notes. HSE06's, DD-r²SCAN's, HISS's and r²SCAN's rest on an extended curve.", "HSE06": 1.77, "DD-r²SCAN": 1.87, "HISS": 2.02}, {"member": "(+1/0)", "note": "Its own record has further notes.", "HSE06": 1.81, "DD-r²SCAN": 1.95, "HISS": 2.22, "r²SCAN": 1.45}, {"member": "(-1/-2)", "HSE06": 1.09, "HISS": 1.25, "r²SCAN": 0.95}, {"member": "(-2/-3)", "note": "Its own record has further notes.", "HSE06": 1.86, "DD-r²SCAN": 1.97, "HISS": 2.01, "r²SCAN": 1.68}, {"member": "(-4/-5)", "note": "-4 is never the stable charge. Its own record has further notes.", "HSE06": 1.42, "DD-r²SCAN": 1.5, "HISS": 1.55, "r²SCAN": 1.29}]}, {"quantity": "the classical barrier to capturing an electron, in eV, where the level is in the gap and the curves give one under 2.5", "methods_and_checks": ["DFT, in supercells of 120 to 224 sites, with the screened hybrid HSE06, r²SCAN with 1/ε∞ of exact exchange (DD-r²SCAN), the middle-range hybrid HISS and plain r²SCAN. Each has its own band edges and its own curves, along the line between the two charges' minima. A small v is a vacancy. These missed their lab check: half of 16 in HSE06 were 0.12 to 2.3 eV where the measured activation energy is under 0.09, so a high one doesn't show that the real capture is slow."], "members": [{"member": "(+2/+1)", "note": "Its own record has further notes. HSE06's is not found, as the level stops moving."}, {"member": "(+1/0)", "note": "Its own record has further notes. HSE06's is not found, as the level stops moving."}, {"member": "(-1/-2)"}, {"member": "(-2/-3)", "note": "Its own record has further notes.", "HSE06": 0.01, "HISS": 0.05, "r²SCAN": 0.0}, {"member": "(-4/-5)", "note": "-4 is never the stable charge. Its own record has further notes.", "HSE06": 0.03, "DD-r²SCAN": 0.02, "HISS": 0.0, "r²SCAN": 0.06}]}, {"quantity": "the classical barrier to capturing a hole, in eV, where the level is in the gap and the curves give one under 2.5", "methods_and_checks": ["DFT, in supercells of 120 to 224 sites, with the screened hybrid HSE06, r²SCAN with 1/ε∞ of exact exchange (DD-r²SCAN), the middle-range hybrid HISS and plain r²SCAN. Each has its own band edges and its own curves, along the line between the two charges' minima. A small v is a vacancy. These missed their lab check: half of 16 in HSE06 were 0.12 to 2.3 eV where the measured activation energy is under 0.09, so a high one doesn't show that the real capture is slow."], "members": [{"member": "(+2/+1)", "note": "Its own record has further notes."}, {"member": "(+1/0)", "note": "Its own record has further notes.", "HSE06": 0.01, "HISS": 0.02, "r²SCAN": 0.03}, {"member": "(-1/-2)"}, {"member": "(-2/-3)", "note": "Its own record has further notes. HSE06's, DD-r²SCAN's, HISS's and r²SCAN's rest on an extended curve."}, {"member": "(-4/-5)", "note": "-4 is never the stable charge. Its own record has further notes. HSE06's is not found, as the level stops moving. In HSE06 the carrier moves to other atoms on the way to the valence band, and the curves follow it."}]}]}